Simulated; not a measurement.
{"property": "adsorption energy", "adsorbate": "COS", "adsorbate_name": "carbonyl sulfide", "adsorbate_formula": "COS", "surface": "Ir(111), with a quarter layer of O in fcc hollows (2×2)", "definition": "The energy of the slab with one adsorbate, less those of the relaxed clean slab and the free adsorbate, so that a negative one means binding. It has no zero-point, thermal or spin–orbit term.", "method": "Plane-wave PAW DFT, with a dipole correction and Gaussian smearing of 0.2 eV, extrapolated to none. r²SCAN+rVV10 relaxed the slabs at a cutoff of 570 eV with a shifted 2×2 mesh, and their energies are single points with a shifted 3×3 mesh. rev-vdW-DF2 and vdW-DF2 each relaxed the lowest structure and its references again, with no search of its own (so a looser form may be lower in it) and with the slab scaled to its own lattice, at 510 eV (570 for vdW-DF2). The free adsorbate is in a box, at Γ with 0.01 eV of smearing. The DFT code's cutoffs are the middle of a smooth edge, and its single points have its search for lower electronic states. The slab's runs have no spin.", "slab": "The slab was cut from the bulk crystal, with 4 atomic layers. The lowest 2 are held at the bulk's places. Its cell has 64 Ir and 4 O, and one adsorbate on one side, which is 0.98 per nm².", "search": "The learned potential PET-MAD with D3 and another learned potential proposed poses from 208 starts and 24 further moves. DFT took a few steps in 16 trials, and went on to relax 4. The search was for the whole molecule, and didn't look for its reactions, whose products may lie much lower. Starts were put in contact, so a barrier may lie between the gas and a structure here.", "known_errors": "This sort of face wasn't checked against measurements. On others r²SCAN+rVV10 mostly bound small adsorbates too strongly, with mean errors of 23% for atoms, radicals and CO on bare metals, 31% for other molecules there and 41% on bare conducting compounds. Against the RPA on its own structures, on Cu, Ru, Mo and TiN, r²SCAN+rVV10 bound molecules more strongly by 0.42 eV on average (44%, in 38 cases), and atoms and radicals by 0.45 eV (12%, in 17). rev-vdW-DF2 did so by 21% and 13%. In 70 random cases, two searches that were at least as thorough as this one differed by over 0.05 eV in five (by up to 1.2 eV, or about 50%), and in a sixth only one of them found a minimum with the molecule whole. So a lower structure is missed in a few per cent or more. In 25 cases, 1.3 to 2 times the area moved the energy by 0.02 eV on average (1%), and 0.19 at most. On ten metallic faces two more held layers moved CO's and O's energies by 0.06 eV on average (2%), and by 0.13 at most. ", "adsorption_energy_eV": {"r²SCAN+rVV10": -1.15, "rev-vdW-DF2": -0.99, "vdW-DF2": -0.34}, "agreement": "The 3 functionals agree on the sign. They span 0.81 eV, or 70% of r²SCAN+rVV10's value.", "lower_product_from_another_start": {"about": "So in r²SCAN+rVV10 the whole adsorbate is at best metastable. The barrier to this wasn't calculated and may be high, and other products may lie lower.", "binding": "It is split into CO (bonded to the surface's Ir) and S (bonded to the surface's Ir). Within the adsorbate 1 S–C bond opened.", "energy_from_the_same_zero_eV": {"r²SCAN+rVV10": -3.32, "rev-vdW-DF2": -2.95, "vdW-DF2": -2.08}}, "log10_of_the_desorption_rate_per_s": {"about": "Only an estimate, which takes the binding energy for the barrier. Its prefactor of 1e16 per second is assumed, and could be off by two or three powers of ten. Each 0.1 eV of error in the energy is about another, and r²SCAN+rVV10 mostly binds too strongly, so the true rate is probably higher, and may lie outside the range. A reaction may come first.", "150 °C": {"r²SCAN+rVV10": 2, "range_over_the_functionals": [2, 12]}, "300 °C": {"r²SCAN+rVV10": 6, "range_over_the_functionals": [6, 13]}}, "in_r²SCAN+rVV10": {"geometry": {"about": "A bond here is a distance within 0.4 Å of the sum of two covalent radii, or 0.3 Å with H.", "binding": "Its S is bonded to 1 Ir of the surface; its C is bonded to 1 Ir of the surface.", "bonds_to_the_surface": {"adsorbate S (which had bonds to 1 C) to surface Ir": {"ang": [2.29], "bond_index_ICOBI": [0.61]}, "adsorbate C (which had bonds to 1 O and 1 S) to surface Ir (which had 1 O among its neighbours)": {"ang": [2.11], "bond_index_ICOBI": [0.54]}}, "height_of_its_lowest_C_over_the_outermost_O_ang": 0.94, "its_most_changed_bonds_free_and_adsorbed_ang": {"S–C": [[1.557, 1.771]], "C–O": [[1.158, 1.186]]}, "angles_free_and_adsorbed_deg": {"at its bonded C": [[180.0], [128.9]]}, "largest_move_in_the_slab_but_for_H_ang": {"Ir": 0.16}, "shortest_distance_to_its_periodic_images_ang": 8.43}, "parts_of_the_energy_eV": {"straining_the_slab": 0.24, "straining_the_adsorbate": 2.12, "joining_the_two_in_those_shapes": -3.51}, "rVV10's_term_within_the_whole_eV": -0.38, "bader_charges_e": {"net_on_the_adsorbate's_atoms": -0.23, "at_its_closest_bonds_before_and_after": {"adsorbate S (which had bonds to 1 C)": [0.56, 0.01], "surface Ir": [-0.06, 0.03], "adsorbate C (which had bonds to 1 O and 1 S)": [0.57, 0.89], "surface Ir (which had 1 O among its neighbours)": [0.23, 0.32]}}, "dipole_of_the_free_adsorbate_debye": 0.8, "work_function_clean_and_covered_eV": [5.76, 6.06], "d_band_centre_of_the_clean_site_from_the_fermi_level_eV": {"Ir": -2.27}, "vibrations": {"about": "Harmonic and unscaled. The slab is fixed but for atoms bonded to the adsorbate (unless 6.5 or more times as heavy as their partner), so some modes are partly the slab's. The zero-point change is with all of it fixed. The adsorbed list has only modes with over 12% of their kinetic energy on the adsorbate. Modes against the surface are rough, and those under 100 cm⁻¹ aren't listed.", "free_per_cm": [2116, 891, 528, 527], "adsorbed_per_cm": [1763, 592, 493, 471, 316, 263, 166, 137, 113], "change_of_zero_point_energy_on_adsorption_eV": 0.01}, "structure": {"about": "In Å, from the slab's nearest atom, with z along the outward normal.", "cell_ang": [[10.844, 0.0, 0.0], [-5.422, 9.391, 0.0], [0.0, 0.0, 25.0]], "adsorbate": ["O -0.75 0.24 2.83", "C -0.09 0.73 1.98", "S 1.11 2.02 2.11"], "nearest_atoms_of_the_slab": ["Ir 0.00 0.00 0.00", "Ir 1.45 2.29 -0.14", "O 1.55 -0.91 1.01", "Ir -1.31 2.26 -0.17", "O -1.26 3.90 1.05", "Ir -2.59 -0.03 -0.16", "Ir 2.92 -0.04 -0.16", "Ir 0.17 4.69 -0.15", "O 4.18 3.85 1.04", "Ir 4.18 2.22 -0.16", "O -3.97 -0.85 1.07", "Ir 2.77 4.69 -0.15"]}}, "as_the_other_functionals_relaxed_it": {"rev-vdW-DF2": {"lattice_longer_by_percent": 0.6, "bond_from_its_S_to_Ir_ang": 2.3}, "vdW-DF2": {"lattice_longer_by_percent": 4.0, "bond_from_its_S_to_Ir_ang": 2.37}}, "orbital_levels_from_the_vacuum_eV": {"about": "An empty level within 1.2 eV of the vacuum is left out.", "r²SCAN+rVV10": {"free_adsorbate": {"highest_filled": -7.72, "lowest_empty": -1.66}}}, "runs_below": "They are those on the slab with its adsorbate, and any that ran out of memory. The references' had like inputs, and are left out with their warnings. The first steps were stopped after six on purpose, which the DFT code can call a failure.", "run_times": ["relaxations with a learned potential, and not DFT (71 atoms): 17 s on one shared H100.", "search for poses with the learned potential PET-MAD-S 1.6.0 and D3 (71 atoms): 630 s on 16 vCPUs (AMD EPYC).", "r²SCAN+rVV10 first steps from several poses in the DFT code, 5 runs (71 atoms): 429 to 2,089 s each on 8 vCPUs (AMD EPYC, Intel Xeon).", "r²SCAN+rVV10 relaxation, 3 runs (71 atoms): 215 to 475 s each on 8 vCPUs (Intel Xeon).", "r²SCAN+rVV10 forces at displaced structures, for vibrations, in the DFT code (71 atoms): 1,752 s on 8 vCPUs (AMD EPYC).", "r²SCAN+rVV10 single point, 2 runs (71 atoms): 687 to 872 s each on 8 vCPUs (AMD EPYC, Intel Xeon).", "rev-vdW-DF2 relaxation, 2 runs (71 atoms): 119 to 161 s each on 8 vCPUs (AMD EPYC).", "rev-vdW-DF2 single point, 2 runs (71 atoms): 73 to 217 s each on 8 vCPUs (AMD EPYC, Intel Xeon).", "vdW-DF2 relaxation, 2 runs (71 atoms): 503 to 571 s each on 8 vCPUs (Intel Xeon).", "vdW-DF2 single point, 2 runs (71 atoms): 114 to 157 s each on 8 vCPUs (Intel Xeon)."]}